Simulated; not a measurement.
{"layers_of": "CHC", "formula": "C2H", "series": "Only the coverage changes.", "face": "Rh(111)", "about": "Part of a network of reactions for the thermal atomic layer deposition of Rh on itself. The slab was cut from the crystal at rev-vdW-DF2's lattice (a = 3.811 Å), and is 6.6 Å thick, with its lowest 50% of atoms held. In rev-vdW-DF2's tests of this slab with Cl, CO and an adatom, a finer k-mesh than the energies' moved an energy of adsorption by up to 0.01 eV (0.6%), a wider cell (where the site was the same) by 0.04 eV (2.1%), and more held layers by 0.06 eV (3.0%), where the percentages are of those energies' mean size. The clean slab has no moment in rev-vdW-DF2, but r²SCAN+rVV10 has a magnetic state that is 3 meV an atom lower, which isn't used.", "method": "Plane-wave PAW DFT in our DFT code. rev-vdW-DF2 made the structures and vibrations, from starts that learned potentials proposed, and r²SCAN+rVV10, optB88-vdW and RPBE are single points on those structures. optB88-vdW is close kin to rev-vdW-DF2, so their agreement shows little. RPBE has no dispersion, so it binds large fragments too weakly, to the slab and to each other. A star marks what is adsorbed. Energies are electronic, with no zero-point energy unless they say so. PET-MAD ran with D3 dispersion. The slab is Rh64, with its lowest 32 atoms held, in a cell of 1.01 nm² by 25 Å, with a dipole correction. Its k-mesh is 2×2 shifted for structures and 3×3 shifted for energies, which are extrapolated from a Gaussian smearing of 0.2 eV. Each energy had a search for lower electronic states. rev-vdW-DF2's also tested for a magnet, and the other methods have spin only where it found one. Each layer is the lowest that was found with every copy whole and touching the slab, and with no atom of the slab over about 1.8 Å from its site. It has to repeat with the cell, so an order that doesn't fit is missed. Copies may not come within bonding distance, of about 1.25 single bonds, except by metal, Si or B atoms, or as bare P. Nothing here tests a layer against breaking up, or against a compound of the film.", "known_errors": ["Against 9 binding energies of H, O and small molecules on Ru, Rh and Ir, derived from measurements, the mean absolute error was 0.33 eV (29% of the mean size) in rev-vdW-DF2, 0.49 (43%) in r²SCAN+rVV10, 0.33 (29%) in optB88-vdW and 0.29 (25%) in RPBE. In rev-vdW-DF2, all of them were too strong. RPBE's error is mostly that of NH₃ and two alkanes, which it binds too weakly or not at all. In rev-vdW-DF2, 7 differences between them of over 0.2 eV (0.61 on average) were 25% off, and 100% had the right sign. So rev-vdW-DF2 missed our pass mark (0.2 eV and 25%, with differences under 50% off and 85% right in sign). Trends between faces are barely tested. No measured case had a halogen, a precursor or a large ligand, or was on Mo or a compound.", "Against the 7 densest layers seen in vacuum on Ru and Rh, the mean absolute error was 0.10 of a layer (17% of the mean size) in rev-vdW-DF2, 0.14 (23%) in r²SCAN+rVV10, 0.10 (17%) in optB88-vdW and 0.08 (14%) in RPBE. Ours end where one more molecule binds by under 30 kT, partly at assumed temperatures, and Cl's and Br's were 56% and 31% too dense in rev-vdW-DF2, though slow sticking may limit the measured ones. Against 2 measured falls of binding with coverage on Ru, the mean absolute error was 0.18 eV (41% of the mean size) in rev-vdW-DF2, 0.15 (34%) in r²SCAN+rVV10, 0.18 (40%) in optB88-vdW and 0.07 (16%) in RPBE. So rev-vdW-DF2 met our pass mark (20% in the layers, and 0.2 eV and 50% in the falls). No measured case was of a large ligand, or on Mo or a compound.", "For 42 random fragments and faces, a search twice as long from another seed differed by 0.010 eV a copy on average over 216 counts (4% of their mean change with coverage), and 0.24 at worst, where no atom of the slab had moved by over 0.8 Å. Where one had, it was 0.037 eV a copy on average over 69 counts (11% of their mean change with coverage), and 0.23 at worst.", "In 54 random cases with no spin in the narrower cells, VASP's r²SCAN+rVV10 gave the changes in a copy's mean energy with coverage within 0.011 eV of this program's on average (2.4% of their mean size), and 0.05 eV at worst."], "search": "At each count the learned potential PET-MAD began 80 to 112 relaxations, of ordered and random arrangements and of changes to the lowest. Another learned potential also ranked the lowest, with short anneals. DFT relaxed up to 4 of each count, and a lower one may exist.", "reaction": "2 CH4(g) → CHC* + 3.5 H2(g)", "how_to_read": "A further copy's energy is the mean for those added since the row before. Structures have z from the clean slab's highest atom. Distances between copies leave out H. Only the last listed copy vibrates, with everything else still, and it needn't be a typical one.", "clean_face_in_rev-vdW-DF2": {"sides_Å": [[10.78, 0.0], [-5.39, 9.34]], "repeats_of_its_smallest_cell": 16, "work_function_eV": 5.43, "highest_atoms_Å": "Rh -0.01 0.00 -2.17; Rh -1.35 2.34 -2.17; Rh -2.70 4.67 -2.17; Rh -4.05 7.00 -2.17; Rh 2.69 0.00 -2.17; Rh 1.34 2.34 -2.17; Rh -0.01 4.67 -2.17; Rh -1.35 7.01 -2.17; Rh 5.38 0.00 -2.17; Rh 4.04 2.34 -2.17; Rh 2.69 4.67 -2.17; Rh 1.34 7.01 -2.17; Rh 8.08 0.00 -2.17; Rh 6.73 2.34 -2.17; Rh 5.38 4.67 -2.17; Rh 4.04 7.01 -2.17; Rh -0.01 1.56 0.00; Rh -1.35 3.89 0.00; Rh -2.70 6.23 0.00; Rh -4.05 8.56 0.00; Rh 2.69 1.56 0.00; Rh 1.34 3.89 0.00; Rh -0.01 6.23 0.00; Rh -1.36 8.56 0.00; Rh 5.38 1.56 0.00; Rh 4.04 3.89 0.00; Rh 2.69 6.23 0.00; Rh 1.34 8.56 0.00; Rh 8.08 1.56 0.00; Rh 6.73 3.89 0.00; Rh 5.38 6.23 0.00; Rh 4.03 8.56 0.00"}, "layers": [{"copies": 1, "per_nm²": 1.0, "each_further_copy_eV": {"rev-vdW-DF2": 2.44, "r²SCAN+rVV10": 2.57, "optB88-vdW": 2.57, "RPBE": 3.2, "range": "0.76 eV, 28% of their mean size (0.13 eV without RPBE)", "signs": "agree"}, "in_rev-vdW-DF2": {"copies_by_their_bonds": {"C to 3 Rh (×2)": 1}, "bonds_to_the_slab_Å": {"C–Rh": "1.94 to 2.22"}, "mean_bader_charge_e": -0.52, "work_function_eV": 5.21, "largest_move_of_a_slab_atom_Å": 0.14, "the_last_copy's_wavenumbers_cm-1": "210 270 406 418 480 717 885 1215 3045", "structure_Å": "C 1.34 6.94 1.20; C 1.34 5.59 1.55; H 1.34 5.16 2.56"}}, {"copies": 2, "per_nm²": 2.0, "each_further_copy_eV": {"rev-vdW-DF2": 2.5, "r²SCAN+rVV10": 2.62, "optB88-vdW": 2.63, "RPBE": 3.27, "range": "0.77 eV, 28% of their mean size (0.13 eV without RPBE)", "signs": "agree"}, "mean_of_all_copies_eV": {"rev-vdW-DF2": 2.47, "r²SCAN+rVV10": 2.6, "optB88-vdW": 2.6, "RPBE": 3.23}, "in_rev-vdW-DF2": {"copies_by_their_bonds": {"C to 3 Rh (×2)": 2}, "bonds_to_the_slab_Å": {"C–Rh": "1.94 to 2.23"}, "to_the_nearest_other_copy_Å": "4.24", "mean_bader_charge_e": -0.52, "work_function_eV": 5.0, "largest_move_of_a_slab_atom_Å": 0.15, "the_last_copy's_wavenumbers_cm-1": "221 269 408 427 482 712 882 1217 3045", "structure_Å": "C 8.07 4.59 1.20; C 8.10 3.24 1.55; H 8.11 2.81 2.56; C 1.33 7.07 1.21; C 0.14 7.72 1.55; H -0.26 7.91 2.55"}}, {"copies": 3, "per_nm²": 3.0, "each_further_copy_eV": {"rev-vdW-DF2": 2.5, "r²SCAN+rVV10": 2.63, "optB88-vdW": 2.63, "RPBE": 3.28, "range": "0.78 eV, 28% of their mean size (0.13 eV without RPBE)", "signs": "agree"}, "mean_of_all_copies_eV": {"rev-vdW-DF2": 2.48, "r²SCAN+rVV10": 2.61, "optB88-vdW": 2.61, "RPBE": 3.25}, "in_rev-vdW-DF2": {"copies_by_their_bonds": {"C to 3 Rh (×2)": 3}, "bonds_to_the_slab_Å": {"C–Rh": "1.94 to 2.21"}, "to_the_nearest_other_copy_Å": "4.77", "mean_bader_charge_e": -0.52, "work_function_eV": 4.79, "largest_move_of_a_slab_atom_Å": 0.16, "the_last_copy's_wavenumbers_cm-1": "196 287 401 422 483 715 892 1217 3033", "structure_Å": "C -1.29 7.06 1.22; C -0.12 7.73 1.56; H 0.26 7.94 2.57; C 5.41 4.59 1.22; C 5.40 3.23 1.56; H 5.38 2.81 2.57; C 10.70 0.03 1.22; C 9.53 0.71 1.56; H 9.16 0.94 2.57"}}, {"copies": 4, "per_nm²": 4.0, "mean_of_all_copies_eV": {"rev-vdW-DF2": 2.53, "r²SCAN+rVV10": 2.68, "optB88-vdW": 2.62, "RPBE": 3.26}, "in_rev-vdW-DF2": {"copies_by_their_bonds": {"C to 2 Rh; C to 3 Rh": 2, "C to 3 Rh (×2)": 2}, "bonds_to_the_slab_Å": {"C–Rh": "1.94 to 2.25"}, "to_the_nearest_other_copy_Å": "3.23 to 4.15", "mean_bader_charge_e": -0.5, "work_function_eV": 4.66, "largest_move_of_a_slab_atom_Å": 0.89, "the_last_copy_is_bonded": "C to 3 Rh (×2)", "the_last_copy's_wavenumbers_cm-1": "212 266 388 424 481 708 877 1227 3047", "structure_Å": "C 3.68 2.48 1.41; C 2.76 3.48 1.68; H 2.57 4.00 2.63; C 6.94 2.42 1.41; C 8.11 3.14 1.60; H 8.55 3.45 2.56; C -0.04 8.95 1.39; C 0.32 7.64 1.66; H 0.60 7.21 2.63; C 6.69 7.03 1.24; C 5.52 7.71 1.58; H 5.13 7.94 2.57"}}, {"copies": 5, "per_nm²": 5.0, "mean_of_all_copies_eV": {"rev-vdW-DF2": 2.65, "r²SCAN+rVV10": 2.81, "optB88-vdW": 2.72, "RPBE": 3.37}, "in_rev-vdW-DF2": {"copies_by_their_bonds": {"C to 2 Rh; C to 3 Rh": 3, "C to 3 Rh (×2)": 2}, "bonds_to_the_slab_Å": {"C–Rh": "1.92 to 2.27"}, "to_the_nearest_other_copy_Å": "3.04 to 3.34", "mean_bader_charge_e": -0.48, "work_function_eV": 4.5, "largest_move_of_a_slab_atom_Å": 0.9, "the_last_copy_is_bonded": "C to 3 Rh (×2)", "the_last_copy's_wavenumbers_cm-1": "85 338 408 418 505 696 905 1264 3026", "structure_Å": "C 3.66 2.48 1.44; C 2.87 3.57 1.79; H 2.88 4.14 2.73; C -1.32 5.42 1.40; C -0.15 4.80 1.80; H 0.20 4.63 2.82; C 7.01 2.51 1.43; C 8.36 2.61 1.73; H 8.89 2.42 2.67; C -0.01 8.99 1.42; C 0.60 7.78 1.73; H 1.05 7.45 2.67; C 6.58 7.10 1.26; C 5.41 7.77 1.60; H 5.04 7.99 2.61"}}, {"copies": 6, "per_nm²": 6.0, "mean_of_all_copies_eV": {"rev-vdW-DF2": 2.72, "r²SCAN+rVV10": 2.89, "optB88-vdW": 2.8, "RPBE": 3.47}, "in_rev-vdW-DF2": {"copies_by_their_bonds": {"C to 2 Rh; C to 3 Rh": 6}, "bonds_to_the_slab_Å": {"C–Rh": "1.89 to 2.17"}, "to_the_nearest_other_copy_Å": "2.98 to 3.13", "mean_bader_charge_e": -0.44, "work_function_eV": 4.31, "largest_move_of_a_slab_atom_Å": 0.97, "the_last_copy's_wavenumbers_cm-1": "270 300 431 466 567 683 915 1239 3065", "structure_Å": "C -2.71 4.33 1.52; C -2.09 3.11 1.77; H -1.54 2.77 2.66; C 8.24 -0.06 1.52; C 7.10 0.56 1.88; H 6.57 0.86 2.78; C 6.45 7.23 1.45; C 5.11 7.29 1.78; H 4.60 6.98 2.69; C 1.24 2.66 1.43; C 1.22 1.38 1.85; H 1.14 0.79 2.76; C -1.06 7.19 1.46; C 0.29 7.28 1.76; H 0.82 7.01 2.68; C 4.35 2.42 1.27; C 5.08 3.52 1.68; H 5.16 4.04 2.65"}}, {"copies": 7, "per_nm²": 7.0, "mean_of_all_copies_eV": {"rev-vdW-DF2": 2.85, "r²SCAN+rVV10": 3.03, "optB88-vdW": 2.9, "RPBE": 3.57}, "in_rev-vdW-DF2": {"copies_by_their_bonds": {"C to 2 Rh; C to 3 Rh": 7}, "bonds_to_the_slab_Å": {"C–Rh": "1.89 to 2.15"}, "to_the_nearest_other_copy_Å": "3.00 to 3.03", "mean_bader_charge_e": -0.43, "work_function_eV": 4.08, "largest_move_of_a_slab_atom_Å": 1.11, "the_last_copy's_wavenumbers_cm-1": "310 361 445 491 543 716 920 1260 3069", "structure_Å": "C 8.01 4.43 1.42; C 8.74 3.40 1.99; H 9.42 3.41 2.85; C 8.33 -0.13 2.07; C 7.28 0.51 2.60; H 6.85 0.76 3.57; C 6.54 7.20 1.39; C 5.28 7.08 1.94; H 4.92 6.54 2.82; C 1.11 1.91 1.10; C 1.73 0.81 1.67; H 1.98 0.56 2.70; C 2.43 5.13 1.10; C 1.17 5.13 1.68; H 0.84 5.03 2.71; C -1.11 7.10 1.42; C -0.63 8.27 1.98; H -1.00 8.85 2.83; C 4.54 2.37 1.08; C 5.19 3.45 1.67; H 5.28 3.78 2.71"}}, {"copies": 8, "per_nm²": 7.9, "mean_of_all_copies_eV": {"rev-vdW-DF2": 3.07, "r²SCAN+rVV10": 3.27, "optB88-vdW": 3.1, "RPBE": 3.8}, "in_rev-vdW-DF2": {"copies_by_their_bonds": {"C to 2 Rh; C to 3 Rh": 6, "C to 1 Rh; C to 3 Rh": 1, "C to 1 Rh": 1}, "bonds_to_the_slab_Å": {"C–Rh": "1.95 to 2.20"}, "to_the_nearest_other_copy_Å": "2.55 to 3.03", "mean_bader_charge_e": -0.4, "work_function_eV": 4.22, "largest_move_of_a_slab_atom_Å": 1.47, "the_last_copy_is_bonded": "C to 1 Rh", "the_last_copy's_wavenumbers_cm-1": "99 126 310 344 406 532 540 1961 3358", "structure_Å": "C -2.79 4.25 1.42; C -2.01 3.18 1.82; H -1.39 3.03 2.71; C 8.34 0.09 1.80; C 7.63 -0.22 2.89; H 7.61 -0.12 3.97; C 6.38 7.24 1.41; C 5.04 7.32 1.76; H 4.51 6.97 2.65; C 1.45 2.17 1.22; C 1.05 0.92 1.67; H 0.75 0.58 2.66; C 1.46 6.37 1.53; C 0.82 5.17 1.80; H 0.29 4.88 2.71; C -1.35 7.11 1.48; C -0.78 8.20 2.10; H -1.22 8.82 2.89; C 4.56 2.38 1.03; C 5.79 2.38 1.63; H 6.15 2.30 2.66; C 3.81 4.52 2.19; C 3.76 4.65 3.41; H 3.71 4.79 4.47"}}, {"copies": 9, "per_nm²": 8.9, "mean_of_all_copies_eV": {"rev-vdW-DF2": 3.22, "r²SCAN+rVV10": 3.44, "optB88-vdW": 3.27, "RPBE": 3.99}, "in_rev-vdW-DF2": {"copies_by_their_bonds": {"C to 2 Rh; C to 3 Rh": 8, "C to 2 Rh": 1}, "bonds_to_the_slab_Å": {"C–Rh": "1.87 to 2.25"}, "to_the_nearest_other_copy_Å": "2.33 to 2.81", "mean_bader_charge_e": -0.4, "work_function_eV": 3.92, "largest_move_of_a_slab_atom_Å": 1.36, "the_last_copy_is_bonded": "C to 2 Rh", "the_last_copy's_wavenumbers_cm-1": "127 193 279 309 336 475 510 1805 3343", "structure_Å": "C -2.72 3.53 1.45; C -2.19 4.75 1.76; H -1.62 5.06 2.64; C 10.64 0.31 1.55; C 9.39 0.34 2.14; H 9.07 -0.25 3.00; C 2.82 0.36 1.53; C 3.38 1.45 2.13; H 2.93 2.06 2.92; C 1.14 5.71 1.39; C 2.21 5.09 1.87; H 2.64 4.78 2.81; C 5.58 4.47 1.13; C 4.92 3.64 2.02; H 4.43 3.90 2.96; C -2.30 7.38 1.53; C -0.95 7.53 1.79; H -0.43 7.85 2.69; C 6.62 0.26 1.67; C 6.63 1.13 2.68; H 6.74 1.21 3.76; C 4.22 7.18 1.29; C 5.42 7.06 2.01; H 5.62 6.49 2.92; C 0.51 2.89 1.76; C 0.41 2.91 3.00; H 0.23 2.90 4.06"}}, {"copies": 10, "per_nm²": 9.9, "mean_of_all_copies_eV": {"rev-vdW-DF2": 3.49, "r²SCAN+rVV10": 3.71, "optB88-vdW": 3.52, "RPBE": 4.26}, "in_rev-vdW-DF2": {"copies_by_their_bonds": {"C to 2 Rh; C to 3 Rh": 6, "C to 1 Rh; C to 2 Rh": 2, "C to 3 Rh (×2)": 1, "C to 3 Rh": 1}, "bonds_to_the_slab_Å": {"C–Rh": "1.87 to 2.45"}, "to_the_nearest_other_copy_Å": "2.48 to 2.86", "mean_bader_charge_e": -0.39, "work_function_eV": 3.72, "largest_move_of_a_slab_atom_Å": 1.68, "the_last_copy_is_bonded": "C to 2 Rh; C to 3 Rh", "the_last_copy's_wavenumbers_cm-1": "352 430 465 494 559 775 1003 1316 3052", "structure_Å": "C -1.12 2.75 1.48; C 0.21 2.87 1.78; H 0.75 2.52 2.67; C 2.37 5.09 1.64; C 1.13 5.18 2.23; H 0.88 4.74 3.21; C -0.20 9.09 1.30; C 0.25 8.06 2.12; H 0.77 8.18 3.07; C 1.61 0.86 1.00; C 0.57 0.25 1.61; H 0.17 0.02 2.60; C 2.92 9.28 1.49; C 2.88 7.94 1.65; H 2.95 7.30 2.53; C 3.22 2.36 2.14; C 3.42 2.85 3.28; H 3.51 2.95 4.35; C -2.76 7.80 1.54; C -2.75 7.89 2.79; H -2.67 7.92 3.86; C 5.81 3.05 1.67; C 6.42 1.96 2.23; H 6.15 1.42 3.14; C 5.16 6.19 1.92; C 4.90 5.79 3.09; H 4.88 5.80 4.17; C -1.70 5.21 1.50; C -3.04 4.98 1.73; H -3.62 5.22 2.62"}}], "denser_layers": "The search stopped once further copies bound over 3.5 eV more weakly than a lone one on PET-MAD. The last rows may lie past any real saturation.", "whether_the_methods_agree_on_further_copies": {"margin_eV": 0.05, "on_each_member's_sign": {"agree": 3, "disagree": 0}, "on_each_pair's_order": {"agree": 2, "disagree": 0, "too_close_to_tell": 1}}, "doubts": ["Some of these results are doubtful; see the notes after them."], "notes_on_the_results": {"doubts": ["With 4, 5, 6, 7, 8, 9, 10 in the cell, atoms of the slab move by up to 1.7 Å, which the listed structures don't show. So those energies include a lifting of atoms or a rebuilding of the face, which wasn't searched for itself. They can lie several eV a cell above the lowest, so no further copy's energy is listed between such a row and the next."]}, "run_times": ["a search for a fragment's layers with the learned potential PET-MAD (97 atoms): 1,938 s on 16 vCPUs (AMD EPYC).", "anneals by molecular dynamics, and relaxations with a learned potential, and not DFT, 10 runs (67 to 94 atoms): 83 to 125 s each on one shared H100.", "relaxations with a learned potential, and not DFT, 10 runs (67 to 94 atoms): 1 to 2 s each on one shared H100.", "rev-vdW-DF2 relaxation of a slab in our DFT code, 41 runs (64 to 94 atoms): 27 to 179 s each on 16 vCPUs (AMD EPYC).", "rev-vdW-DF2 single point on a slab in our DFT code, with a search for lower electronic states, 12 runs (64 to 94 atoms): 18 to 376 s each on 16 vCPUs (AMD EPYC).", "r²SCAN+rVV10 single point on a slab in our DFT code, with a search for lower electronic states, 11 runs (64 to 94 atoms): 101 to 216 s each on 16 vCPUs (AMD EPYC).", "optB88-vdW single point on a slab in our DFT code, with a search for lower electronic states, 11 runs (64 to 94 atoms): 40 to 115 s each on 16 vCPUs (AMD EPYC, Intel Xeon).", "RPBE single point on a slab in our DFT code, with a search for lower electronic states, 11 runs (64 to 94 atoms): 29 to 53 s each on 16 vCPUs (AMD EPYC).", "rev-vdW-DF2 force constants of an adsorbate by finite differences in our DFT code, 10 runs (67 to 94 atoms): 192 to 322 s each on 16 vCPUs (AMD EPYC)."]}